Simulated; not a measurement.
{"formula": "La8NiAg2", "space_group": "C2/m", "property": "optical response and colour of a metal", "method": {"name": "r²SCAN", "program": "dft", "known_error": "In our tests on 21 metals, its reflectance near 633 nm missed the measured one by 4 percentage points in the median, but by 19 to 28 in copper, TiN and AuAl₂, and in an earlier test by 38 in VN."}, "notes": ["The spectrum is that of independent particles, without local fields or spin–orbit coupling. The free electrons' damping isn't calculated, but taken as 0.1 eV. The transitions between bands are smeared by 0.1 eV, and their lifetimes, which would smooth peaks and dips, are left out.", "A reflectance is a flat surface's at normal incidence, and the colour is that of its mirror reflection in daylight. They and ε are means over polarisations. The film is free-standing and has that mean ε, and the sunlight is AM1.5G. The sphere is far smaller than the wavelength, and a value for a range is a mean over photon energy.", "r²SCAN misplaces the f levels of La, so the transitions from or to them are unreliable.", "The lowest plasmon is taken as the first energy at which ε₁ rises through zero with an ε₂ under 2, or under 5 if that zero is sharp. The strongest peak of energy loss can lie far higher. Over 8 eV ε₁ often grazes zero, so the plasmon can be many eV wide, and another zero could have counted. Its energy hasn't been tested against measurement."], "values": {"unscreened_plasma_energy_of_free_electrons_eV": 2.28, "least_unscreened_plasma_energy_over_polarisations_eV": 2.0, "polarisation_of_plasmon_and_onset": "in the direction in which the crystal conducts best", "lowest_plasmon_eV": 11.06, "interband_onset_eV": null, "reflectance_percent": {"450 nm": 61, "550 nm": 67, "633 nm": 67, "650 nm": 67}, "permittivity_at_633_nm": {"ε1": -11, "ε2": 23}, "interband_ε2": {"0.5 eV": 99, "0.75 eV": 70, "1 eV": 53, "1.25 eV": 40, "1.5 eV": 35, "2 eV": 22, "3 eV": 9.7, "5 eV": 4.0}, "plasmonic_quality_−ε1/ε2_at_633_nm": 0.51, "colour_CIELAB": {"L*": 85, "a*": -2, "b*": 4, "C*": 5}, "sunlight_absorbed_by_an_opaque_piece_percent": 33, "daylight_through_a_10_nm_film_percent": 22, "width_of_hyperbolic_range_eV": 0.0, "absorption_of_a_small_sphere_in_water_um2_per_um3": {"400 to 700 nm": 18, "700 to 1350 nm": 3.7}, "mean_interband_ε2_from_800_to_2500_nm": 56}, "structure": {"cell": {"a": 19.08, "b": 5.355, "c": 7.01, "beta": 110.99}, "sites": [["La", "4i", 0.0873, 0, 0.4464], ["La", "4i", 0.1648, 0, 0.0077], ["La", "4i", 0.2958, 0, 0.6735], ["La", "4i", 0.4808, 0, 0.1954], ["Ni", "2a", 0, 0, 0], ["Ag", "4i", 0.3322, 0, 0.2727]], "relaxed_in": "r²SCAN", "starting_structure": "a calculated one from the Alexandria database"}, "ground_state": {"method": "r²SCAN", "program": "dft", "energy_above_hull_meV_per_atom": 30, "magnetic_order": "none"}, "notes_on_the_results": {"notes": ["The free electrons' plasma energy is 2.28 eV (2.6 at 4° from c, 2.2 along b and 2.0 nearly perpendicular to the bc plane). The plasmon is given for light polarised in the direction in which the crystal conducts best. With the transitions between bands, the lowest plasmon lies at 11.06 eV, where that polarisation's ε₁ rises through zero and ε₂, with the free electrons' part, is 0.63.", "For light polarised in the direction in which the crystal conducts best, the ε₂ of the transitions between bands is already over 1 at 0.3 eV, the lowest energy that is looked at, so no onset is given. A clear window, in which it stays under 1 just above the plasmon, is looked for only where the plasmon lies under 5 eV.", "At 633 nm, depending on the polarisation, the reflectance runs from 65 to 68%, a contrast of 4 points by the unrounded values.", "The absorption of a small sphere of it in water has no strong, clear peak between 0.5 and 5 eV, but rises to 128 μm² per μm³ by 5 eV. The sphere's plasmon needs ε₁ near −3.5 and a small ε₂.", "From 0.3 eV, the lowest energy that is looked at, to 0.84 eV, ε₁ is negative for one polarisation and positive for another. But to count as hyperbolic it has to be larger in size than ε₂ in both, and no such range is 0.05 eV wide. Within that stretch it comes nearest at 0.52 eV, where ε is −12 + 92i nearly perpendicular to the ab plane and 11 + 90i along b."]}, "run_times": {"this_property": ["r²SCAN single point with independent-particle optics (11 atoms, 200 k-points, 100-point k-mesh for the optics, 265 bands, k·p interpolation between the k-points): 76 s on 16 vCPUs (AMD EPYC)."]}}